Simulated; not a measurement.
{"material": "β-Al₁.₅In₀.₂₅Ga₀.₂₅O₃/β-Al₁.₂₅Ga₀.₇₅O₃ on β-Al₁.₂₅Ga₀.₇₅O₃(010)", "family": "junctions of β-Ga₂O₃'s alloys", "design": {"substrate": "beta-Al1.25Ga0.75O3", "face": "010", "first": "beta-Al1.5In0.25Ga0.25O3", "second": "beta-Al1.25Ga0.75O3"}, "junction": "β-Al₁.₅In₀.₂₅Ga₀.₂₅O₃/β-Al₁.₂₅Ga₀.₇₅O₃ on β-Al₁.₂₅Ga₀.₇₅O₃(010)", "structure": "β-gallia", "substrate": "β-Al₁.₂₅Ga₀.₇₅O₃", "face": "(010)", "method": {"program": "dft", "version": "0.2.0 for most permittivities and relaxations of superlattices", "settings": "PAW at 520 eV. Each layer is relaxed in r²SCAN as a strained bulk crystal. Its band edges are those of a dielectric-dependent hybrid, which is PBE0 with its share of exact exchange set once to the inverse of the layer's electronic permittivity in r²SCAN. r²SCAN adds the shifts from a finer k-mesh and from spin–orbit coupling. The potentials at the atoms of an r²SCAN superlattice line up the two layers, whose middles are held while the interfaces relax, and the barriers are the mean of its two interfaces'."}, "check_against_measurements": {"summary": "The barrier for electrons was compared with 10 measured junctions of β-(Al,Ga)₂O₃ on β-Ga₂O₃ (Bhuiyan et al., 2020, 2021 and 2023; Wakabayashi et al., 2018), each a valence offset from photoemission plus measured gaps, with up to 52% Al, which was rounded to eighths. Its mean error was 0.07 eV in a value and 0.12 eV in a change between two junctions, but nine of the ten come from one laboratory and are uncertain by 0.15 to 0.2 eV, and four are on (100), which isn't offered here since its calculated value depends by up to 0.2 eV on where the alloy's cell is cut. The barrier for holes, on which the type of alignment rests, failed its check, and the face's effect, alloys with In or more Al, other substrates and the gaps are unchecked.", "properties": {"barrier for electrons": {"bar": "met", "least_change_taken_as_resolved": "0.2 eV"}}, "failed": {"barrier for holes": "an error in a change of 0.133 eV, against a bar of 0.06 and 0.125 for predicting no change"}}, "warnings": "An alloy is one small ordered cell, the interfaces are undoped, and the atoms don't vibrate. Whether a layer could be grown, or would relax its strain, separate or take another structure, is untested.", "definitions": "The barrier for electrons is the second layer's conduction edge less the first's, and that for holes is the first's valence edge less the second's. Of the four methods, the last is the result, and the only one that the check against measurements speaks of. The substrate only sets the lattice in the plane. Strain is positive under tension, against a lattice that in an alloy is interpolated linearly between calculated ones.", "barriers_from_the_first_layer_into_the_second_eV": {"r²SCAN": {"electrons": 0.376, "holes": -0.113}, "HSE06": {"electrons": 0.417, "holes": -0.102}, "dielectric-dependent hybrid": {"electrons": 0.417, "holes": -0.123}, "that hybrid with spin–orbit coupling": {"electrons": 0.416, "holes": -0.123}}, "calculated_alignment": "staggered (type II)", "layers": [{"material": "β-Al₁.₅In₀.₂₅Ga₀.₂₅O₃", "is_an_ordered_model_of_an_alloy": true, "strains_along_the_cell_vectors_in_the_plane_percent": [-0.51, -1.04], "principal_strains_in_the_plane_percent": [-1.36, -0.38], "strain_along_the_growth_percent": 0.59, "mean_bonds_A": {"In–O": 2.118, "Al–O": 1.941, "Al–O in tetrahedra": 1.773, "Ga–O in tetrahedra": 1.82}, "electronic_permittivity_r2scan": 3.2, "share_of_exact_exchange": 0.312, "orbitals_of_the_edges_r2scan": {"valence": {"O 2p": 0.978, "Al 3p": 0.013}, "conduction": {"O 2s": 0.28, "O 2p": 0.119, "In 5s": 0.21, "Al 3s": 0.2, "Al 3p": 0.021, "Ga 4s": 0.162}}, "gap_eV": {"r²SCAN": 3.972, "HSE06": 5.063, "dielectric-dependent hybrid": 6.443, "that hybrid with spin–orbit coupling": 6.444}, "structure_before_relaxing_A": {"symbols": ["O", "O", "O", "O", "O", "O", "O", "O", "O", "O", "O", "O", "In", "Al", "Al", "Al", "Al", "Al", "Ga", "Al"], "cell": [[5.69, 0.0, 0.0], [-2.888699, 11.621361, 0.0], [0.0, 0.0, 3.004729]], "positions": [[0.149265, 1.917525, 0.0], [2.703725, 2.010496, 0.0], [0.029535, 5.764195, 0.0], [2.771766, 5.857166, 0.0], [0.097576, 9.610866, 0.0], [2.652036, 9.703837, 0.0], [4.216115, 0.046485, 1.502365], [1.541925, 3.800185, 1.502365], [4.096386, 3.893156, 1.502365], [-1.295085, 7.728205, 1.502365], [1.259375, 7.821176, 1.502365], [-1.414815, 11.574876, 1.502365], [2.921182, 3.951263, 0.0], [-0.119882, 7.670099, 0.0], [1.324468, 1.859418, 1.502365], [1.476833, 9.761944, 1.502365], [4.263567, 1.045923, 0.0], [-1.462266, 10.575439, 0.0], [-0.017917, 4.764758, 1.502365], [2.819217, 6.856603, 1.502365]]}, "structure_after_relaxing_A": {"symbols": ["O", "O", "O", "O", "O", "O", "O", "O", "O", "O", "O", "O", "In", "Al", "Al", "Al", "Al", "Al", "Ga", "Al"], "cell": [[5.69, 0.0, 0.0], [-2.888699, 11.621361, 0.0], [0.0, 0.0, 3.006726]], "positions": [[0.126576, 1.695355, 0.0], [2.650527, 1.798884, 0.0], [0.090534, 5.911208, 0.0], [2.817257, 6.12178, 0.0], [0.07926, 9.643077, 0.0], [2.624079, 9.744737, 0.0], [4.19678, 0.011341, 1.503363], [1.408071, 3.660106, 1.503363], [4.276733, 3.821657, 1.503363], [-1.235292, 7.779988, 1.503363], [1.28068, 7.917762, 1.503363], [-1.455391, 11.45367, 1.503363], [2.890786, 3.980568, 0.0], [-0.076581, 7.764045, 0.0], [1.266085, 1.68416, 1.503363], [1.452598, 9.807349, 1.503363], [4.226165, 0.94201, 0.0], [-1.487795, 10.538588, 0.0], [0.027445, 4.878456, 1.503363], [2.854489, 7.058875, 1.503363]]}}, {"material": "β-Al₁.₂₅Ga₀.₇₅O₃", "is_an_ordered_model_of_an_alloy": true, "strains_along_the_cell_vectors_in_the_plane_percent": [0.0, 0.0], "principal_strains_in_the_plane_percent": [0.0, 0.0], "strain_along_the_growth_percent": -0.57, "mean_bonds_A": {"Al–O": 1.927, "Al–O in tetrahedra": 1.781, "Ga–O in tetrahedra": 1.835}, "electronic_permittivity_r2scan": 3.24, "share_of_exact_exchange": 0.308, "orbitals_of_the_edges_r2scan": {"valence": {"O 2p": 0.981, "Al 3p": 0.006, "Ga 4p": 0.006}, "conduction": {"O 2s": 0.307, "O 2p": 0.067, "Al 3s": 0.23, "Al 3p": 0.005, "Ga 4s": 0.38, "Ga 4p": 0.01}}, "gap_eV": {"r²SCAN": 4.235, "HSE06": 5.377, "dielectric-dependent hybrid": 6.737, "that hybrid with spin–orbit coupling": 6.737}, "structure_before_relaxing_A": {"symbols": ["O", "O", "O", "O", "O", "O", "O", "O", "O", "O", "O", "O", "Al", "Al", "Al", "Al", "Al", "Ga", "Ga", "Ga"], "cell": [[5.69, 0.0, 0.0], [-2.888699, 11.621361, 0.0], [0.0, 0.0, 2.958]], "positions": [[0.149265, 1.917525, 0.0], [2.703725, 2.010496, 0.0], [0.029535, 5.764195, 0.0], [2.771766, 5.857166, 0.0], [0.097576, 9.610866, 0.0], [2.652036, 9.703837, 0.0], [4.216115, 0.046485, 1.479], [1.541925, 3.800185, 1.479], [4.096386, 3.893156, 1.479], [-1.295085, 7.728205, 1.479], [1.259375, 7.821176, 1.479], [-1.414815, 11.574876, 1.479], [2.921182, 3.951263, 0.0], [-0.119882, 7.670099, 0.0], [1.324468, 1.859418, 1.479], [1.476833, 9.761944, 1.479], [4.263567, 1.045923, 0.0], [-1.462266, 10.575439, 0.0], [-0.017917, 4.764758, 1.479], [2.819217, 6.856603, 1.479]]}, "structure_after_relaxing_A": {"symbols": ["O", "O", "O", "O", "O", "O", "O", "O", "O", "O", "O", "O", "Al", "Al", "Al", "Al", "Al", "Ga", "Ga", "Ga"], "cell": [[5.69, 0.0, 0.0], [-2.888699, 11.621361, 0.0], [0.0, 0.0, 2.941221]], "positions": [[0.150549, 1.861105, 0.0], [2.727478, 1.99908, 0.0], [0.030215, 5.834666, 0.0], [2.775337, 5.778003, 0.0], [0.118045, 9.607314, 0.0], [2.59778, 9.730571, 0.0], [4.224219, 0.06163, 1.47061], [1.553228, 3.747979, 1.47061], [4.06484, 3.881593, 1.47061], [-1.25871, 7.746146, 1.47061], [1.246968, 7.859788, 1.47061], [-1.407403, 11.629872, 1.47061], [2.903118, 3.918399, 0.0], [-0.085425, 7.684966, 0.0], [1.33373, 1.841917, 1.47061], [1.442617, 9.802208, 1.47061], [4.267083, 1.048556, 0.0], [-1.47638, 10.563052, 0.0], [-0.021766, 4.75101, 1.47061], [2.827485, 6.865759, 1.47061]]}}], "superlattice": {"thicknesses_A": {"β-Al₁.₂₅Ga₀.₇₅O₃": 10.3, "β-Al₁.₅In₀.₂₅Ga₀.₂₅O₃": 10.5}, "atoms_held": [2, 5, 9, 12, 16, 19, 22, 25, 29, 32, 36, 39, 44, 47, 50, 53, 58, 61, 64, 67, 71, 74, 78, 81, 85, 88, 93, 96, 100, 103, 107, 110, 113, 116, 121, 124, 127, 130, 135, 138], "structure_before_relaxing_A": {"symbols": ["O", "O", "O", "O", "O", "O", "O", "O", "O", "O", "O", "O", "O", "O", "O", "O", "O", "O", "O", "O", "O", "O", "O", "O", "O", "O", "O", "O", "O", "O", "O", "O", "O", "O", "O", "O", "O", "O", "O", "O", "O", "O", "Al", "Al", "Al", "Al", "Al", "Al", "Al", "Al", "Al", "Al", "Al", "Al", "Al", "Al", "Al", "Al", "Al", "Al", "Ga", "Ga", "Ga", "Ga", "Ga", "Ga", "Ga", "Ga", "Ga", "Ga", "O", "O", "O", "O", "O", "O", "O", "O", "O", "O", "O", "O", "O", "O", "O", "O", "O", "O", "O", "O", "O", "O", "O", "O", "O", "O", "O", "O", "O", "O", "O", "O", "O", "O", "O", "O", "O", "O", "O", "O", "O", "O", "In", "In", "In", "Al", "Al", "Al", "Al", "Al", "Al", "Al", "Al", "Al", "Al", "Al", "Al", "Al", "Al", "Al", "Al", "Al", "Al", "Ga", "Ga", "Ga", "Ga", "Al", "Al", "Al"], "cell": [[5.69, 0.0, 0.0], [-2.888699, 11.621361, 0.0], [0.0, 0.0, 20.817814]], "positions": [[0.150549, 1.861105, 0.0], [0.150549, 1.861105, 2.941221], [0.150549, 1.861105, 5.882442], [0.150549, 1.861105, 8.823663], [2.727478, 1.99908, 2.941221], [2.727478, 1.99908, 5.882442], [2.727478, 1.99908, 8.823663], [0.030215, 5.834666, 0.0], [0.030215, 5.834666, 2.941221], [0.030215, 5.834666, 5.882442], [0.030215, 5.834666, 8.823663], [2.775337, 5.778003, 2.941221], [2.775337, 5.778003, 5.882442], [2.775337, 5.778003, 8.823663], [0.118045, 9.607314, 0.0], [0.118045, 9.607314, 2.941221], [0.118045, 9.607314, 5.882442], [0.118045, 9.607314, 8.823663], [2.59778, 9.730571, 2.941221], [2.59778, 9.730571, 5.882442], [2.59778, 9.730571, 8.823663], [4.224219, 0.06163, 1.47061], [4.224219, 0.06163, 4.411831], [4.224219, 0.06163, 7.353052], [1.553228, 3.747979, 1.47061], [1.553228, 3.747979, 4.411831], [1.553228, 3.747979, 7.353052], [1.553228, 3.747979, 10.294273], [4.06484, 3.881593, 1.47061], [4.06484, 3.881593, 4.411831], [4.06484, 3.881593, 7.353052], [-1.25871, 7.746146, 1.47061], [-1.25871, 7.746146, 4.411831], [-1.25871, 7.746146, 7.353052], [-1.25871, 7.746146, 10.294273], [1.246968, 7.859788, 1.47061], [1.246968, 7.859788, 4.411831], [1.246968, 7.859788, 7.353052], [1.481296, 0.008511, 1.47061], [1.481296, 0.008511, 4.411831], [1.481296, 0.008511, 7.353052], [1.481296, 0.008511, 10.294273], [2.903118, 3.918399, 0.0], [2.903118, 3.918399, 2.941221], [2.903118, 3.918399, 5.882442], [2.903118, 3.918399, 8.823663], [-0.085425, 7.684966, 2.941221], [-0.085425, 7.684966, 5.882442], [-0.085425, 7.684966, 8.823663], [1.33373, 1.841917, 1.47061], [1.33373, 1.841917, 4.411831], [1.33373, 1.841917, 7.353052], [1.442617, 9.802208, 1.47061], [1.442617, 9.802208, 4.411831], [1.442617, 9.802208, 7.353052], [1.442617, 9.802208, 10.294273], [4.267083, 1.048556, 0.0], [4.267083, 1.048556, 2.941221], [4.267083, 1.048556, 5.882442], [4.267083, 1.048556, 8.823663], [-1.47638, 10.563052, 2.941221], [-1.47638, 10.563052, 5.882442], [-1.47638, 10.563052, 8.823663], [-0.021766, 4.75101, 1.47061], [-0.021766, 4.75101, 4.411831], [-0.021766, 4.75101, 7.353052], [2.827485, 6.865759, 1.47061], [2.827485, 6.865759, 4.411831], [2.827485, 6.865759, 7.353052], [2.827485, 6.865759, 10.294273], [0.126576, 1.695355, 11.797637], [0.126576, 1.695355, 14.804362], [0.126576, 1.695355, 17.811088], [2.650527, 1.798884, 11.797637], [2.650527, 1.798884, 14.804362], [2.650527, 1.798884, 17.811088], [2.650527, 1.798884, 0.0], [0.090534, 5.911208, 11.797637], [0.090534, 5.911208, 14.804362], [0.090534, 5.911208, 17.811088], [2.817257, 6.12178, 11.797637], [2.817257, 6.12178, 14.804362], [2.817257, 6.12178, 17.811088], [2.817257, 6.12178, 0.0], [0.07926, 9.643077, 11.797637], [0.07926, 9.643077, 14.804362], [0.07926, 9.643077, 17.811088], [2.624079, 9.744737, 11.797637], [2.624079, 9.744737, 14.804362], [2.624079, 9.744737, 17.811088], [2.624079, 9.744737, 0.0], [4.19678, 0.011341, 10.294274], [4.19678, 0.011341, 13.301], [4.19678, 0.011341, 16.307726], [4.19678, 0.011341, 19.314452], [1.408071, 3.660106, 13.301], [1.408071, 3.660106, 16.307726], [1.408071, 3.660106, 19.314452], [4.276733, 3.821657, 10.294274], [4.276733, 3.821657, 13.301], [4.276733, 3.821657, 16.307726], [4.276733, 3.821657, 19.314452], [-1.235292, 7.779988, 13.301], [-1.235292, 7.779988, 16.307726], [-1.235292, 7.779988, 19.314452], [1.28068, 7.917762, 10.294274], [1.28068, 7.917762, 13.301], [1.28068, 7.917762, 16.307726], [1.28068, 7.917762, 19.314452], [-1.455391, 11.45367, 13.301], [-1.455391, 11.45367, 16.307726], [-1.455391, 11.45367, 19.314452], [2.890786, 3.980568, 11.797637], [2.890786, 3.980568, 14.804362], [2.890786, 3.980568, 17.811088], [-0.076581, 7.764045, 11.797637], [-0.076581, 7.764045, 14.804362], [-0.076581, 7.764045, 17.811088], [-0.076581, 7.764045, 0.0], [1.266085, 1.68416, 10.294274], [1.266085, 1.68416, 13.301], [1.266085, 1.68416, 16.307726], [1.266085, 1.68416, 19.314452], [1.452598, 9.807349, 13.301], [1.452598, 9.807349, 16.307726], [1.452598, 9.807349, 19.314452], [4.226165, 0.94201, 11.797637], [4.226165, 0.94201, 14.804362], [4.226165, 0.94201, 17.811088], [-1.487795, 10.538588, 11.797637], [-1.487795, 10.538588, 14.804362], [-1.487795, 10.538588, 17.811088], [-1.487795, 10.538588, 0.0], [0.027445, 4.878456, 10.294274], [0.027445, 4.878456, 13.301], [0.027445, 4.878456, 16.307726], [0.027445, 4.878456, 19.314452], [2.854489, 7.058875, 13.301], [2.854489, 7.058875, 16.307726], [2.854489, 7.058875, 19.314452]]}, "structure_after_relaxing_A": {"symbols": ["O", "O", "O", "O", "O", "O", "O", "O", "O", "O", "O", "O", "O", "O", "O", "O", "O", "O", "O", "O", "O", "O", "O", "O", "O", "O", "O", "O", "O", "O", "O", "O", "O", "O", "O", "O", "O", "O", "O", "O", "O", "O", "Al", "Al", "Al", "Al", "Al", "Al", "Al", "Al", "Al", "Al", "Al", "Al", "Al", "Al", "Al", "Al", "Al", "Al", "Ga", "Ga", "Ga", "Ga", "Ga", "Ga", "Ga", "Ga", "Ga", "Ga", "O", "O", "O", "O", "O", "O", "O", "O", "O", "O", "O", "O", "O", "O", "O", "O", "O", "O", "O", "O", "O", "O", "O", "O", "O", "O", "O", "O", "O", "O", "O", "O", "O", "O", "O", "O", "O", "O", "O", "O", "O", "O", "In", "In", "In", "Al", "Al", "Al", "Al", "Al", "Al", "Al", "Al", "Al", "Al", "Al", "Al", "Al", "Al", "Al", "Al", "Al", "Al", "Ga", "Ga", "Ga", "Ga", "Al", "Al", "Al"], "cell": [[5.69, 0.0, 0.0], [-2.888699, 11.621361, 0.0], [0.0, 0.0, 20.817814]], "positions": [[0.153823, 1.779157, -0.023052], [0.160599, 1.83579, 2.920911], [0.150549, 1.861105, 5.882442], [0.159071, 1.781209, 8.828935], [2.726877, 1.991411, 2.927731], [2.727478, 1.99908, 5.882442], [2.722594, 1.964944, 8.81552], [0.053749, 5.877582, 0.013564], [0.028965, 5.838402, 2.942], [0.030215, 5.834666, 5.882442], [0.053264, 5.881098, 8.798308], [2.762848, 5.787921, 2.919928], [2.775337, 5.778003, 5.882442], [2.7764, 5.796889, 8.871607], [0.069874, 9.627444, -0.024025], [0.115403, 9.606512, 2.937559], [0.118045, 9.607314, 5.882442], [0.119471, 9.615366, 8.818897], [2.595904, 9.741591, 2.935295], [2.59778, 9.730571, 5.882442], [2.591752, 9.718003, 8.835875], [4.211513, 0.052474, 1.464052], [4.224219, 0.06163, 4.411831], [4.223566, 0.053778, 7.345759], [1.542067, 3.744993, 1.462019], [1.553228, 3.747979, 4.411831], [1.548495, 3.743515, 7.345997], [1.497053, 3.699741, 10.170238], [4.048177, 3.911491, 1.486947], [4.06484, 3.881593, 4.411831], [4.064727, 3.890313, 7.32233], [-1.267723, 7.743285, 1.459062], [-1.25871, 7.746146, 4.411831], [-1.264751, 7.74969, 7.352553], [-1.236133, 7.781988, 10.303629], [1.248519, 7.877828, 1.447139], [1.246968, 7.859788, 4.411831], [1.249332, 7.864051, 7.352282], [1.479041, -0.052214, 1.387995], [1.481296, 0.008511, 4.411831], [1.483778, -0.012408, 7.366295], [1.452781, -0.083201, 10.3818], [2.881689, 3.919525, 0.039644], [2.894044, 3.920512, 2.948998], [2.903118, 3.918399, 5.882442], [2.89268, 3.902183, 8.761645], [-0.092183, 7.692952, 2.934339], [-0.085425, 7.684966, 5.882442], [-0.083891, 7.718464, 8.817812], [1.338386, 1.798712, 1.441924], [1.33373, 1.841917, 4.411831], [1.333389, 1.815822, 7.360349], [1.451085, 9.804979, 1.449221], [1.442617, 9.802208, 4.411831], [1.443982, 9.802885, 7.353134], [1.443648, 9.807165, 10.323176], [4.253546, 1.017066, -0.022288], [4.267692, 1.036683, 2.933357], [4.267083, 1.048556, 5.882442], [4.258225, 1.020222, 8.827958], [-1.475217, 10.573026, 2.918348], [-1.47638, 10.563052, 5.882442], [-1.48367, 10.552607, 8.850931], [-0.029396, 4.764298, 1.466097], [-0.021766, 4.75101, 4.411831], [-0.023547, 4.760121, 7.353304], [2.818403, 6.855807, 1.424445], [2.827485, 6.865759, 4.411831], [2.824921, 6.86139, 7.366271], [2.834542, 6.954013, 10.312223], [0.122243, 1.768231, 11.800792], [0.126576, 1.695355, 14.804362], [0.125673, 1.740551, 17.819992], [2.664073, 1.819699, 11.804386], [2.650527, 1.798884, 14.804362], [2.658135, 1.812865, 17.812485], [2.718401, 1.966559, -0.009661], [0.047126, 5.860679, 11.767467], [0.090534, 5.911208, 14.804362], [0.055629, 5.85857, 17.849709], [2.795022, 6.052128, 11.906091], [2.817257, 6.12178, 14.804362], [2.799103, 6.091405, 17.771064], [2.774427, 5.838405, -0.125191], [0.076508, 9.641221, 11.801677], [0.07926, 9.643077, 14.804362], [0.071431, 9.62723, 17.830181], [2.623641, 9.755756, 11.807512], [2.624079, 9.744737, 14.804362], [2.619212, 9.762988, 17.812126], [2.62721, 9.769237, -0.025201], [4.208378, 0.035038, 10.298621], [4.201701, 0.016255, 13.297887], [4.19678, 0.011341, 16.307726], [4.198125, 0.033123, 19.321493], [1.430886, 3.662268, 13.280772], [1.408071, 3.660106, 16.307726], [1.487836, 3.696012, 19.444763], [4.175831, 3.848669, 10.089247], [4.283949, 3.805521, 13.292237], [4.276733, 3.821657, 16.307726], [4.159804, 3.852472, 19.51955], [-1.235285, 7.783999, 13.301509], [-1.235292, 7.779988, 16.307726], [-1.273434, 7.731623, 19.318567], [1.23753, 7.898232, 10.319478], [1.274845, 7.916842, 13.300157], [1.28068, 7.917762, 16.307726], [1.284643, 7.88326, 19.317475], [-1.457485, 11.47157, 13.313407], [-1.455391, 11.45367, 16.307726], [-1.43926, 11.498205, 19.296058], [2.937423, 3.964904, 11.742548], [2.890786, 3.980568, 14.804362], [2.9155, 3.975439, 17.863243], [-0.081511, 7.735351, 11.802489], [-0.076581, 7.764045, 14.804362], [-0.089897, 7.731329, 17.828213], [-0.094846, 7.719374, -0.018258], [1.298476, 1.7583, 10.317794], [1.27144, 1.710501, 13.309768], [1.266085, 1.68416, 16.307726], [1.299505, 1.739602, 19.311388], [1.447966, 9.808332, 13.301284], [1.452598, 9.807349, 16.307726], [1.450004, 9.802031, 19.311213], [4.241836, 0.960164, 11.804681], [4.226165, 0.94201, 14.804362], [4.236425, 0.948609, 17.811149], [-1.485124, 10.543192, 11.82608], [-1.487795, 10.538588, 14.804362], [-1.485375, 10.543517, 17.812838], [-1.481788, 10.552749, -0.042578], [0.013547, 4.80477, 10.259386], [0.039149, 4.865007, 13.299051], [0.027445, 4.878456, 16.307726], [0.002652, 4.804684, 19.365255], [2.853081, 7.065889, 13.329117], [2.854489, 7.058875, 16.307726], [2.831836, 6.951617, 19.306197]]}}, "run_times": ["r²SCAN relaxation of a strained layer in the DFT code, 2 runs (20 atoms): 28 to 29 s each on 16 vCPUs (AMD EPYC).", "r²SCAN bands and permittivity of a strained layer in the DFT code, 2 runs (20 atoms): 64 to 115 s each on 16 vCPUs (AMD EPYC, Intel Xeon).", "r²SCAN, HSE06, dielectric-dependent hybrid and spin–orbit levels of a strained layer in the DFT code, 2 runs (20 atoms): 69 to 102 s each on 16 vCPUs (AMD EPYC, Intel Xeon).", "r²SCAN relaxation of the superlattice (140 atoms): 63 s on 16 vCPUs (AMD EPYC)."]}